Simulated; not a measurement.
{"material": "amorphous SiO₂/largely crystalline HfO₂ with an oxide layer of 50% Sr and 50% Ta", "family": "dipole layers between amorphous silica and largely crystalline hafnia", "design": {"dopant": "Ta", "codopant": "Sr", "share": 50}, "added_cations_1e14_per_cm2": {"Sr": 3.63, "Ta": 3.63}, "method": "Learned potentials made this structure. NEP89 quenched the two films, and PET-MAD relaxed them, and then, with every mass set to 25 u, melted the middle of the stack at 5000 K, held it at 3200 K for 4.5 ps, cooled it to 1400 K in 9 ps and then to 100 K, and relaxed it. r²SCAN at 500 eV (PAW, Γ point, dipole correction) then relaxed it for up to 12 steps, towards 0.12 eV/Å. Atoms tagged 0 stayed where the potentials put them, and those tagged 2 moved as one body. The undoped stacks' and crystalline oxides' values were calculated beforehand in the DFT code, with the same PAW files. A threshold shift is the vacuum step of a blank, which is the same stack with a layer of HfO₂, less this stack's.", "check_against_measurements": "This method missed its check: for six elements, differences between mean shifts were 0.32 V off, where 0.25 was allowed and predicting no change gives 0.44. That supports a large change's direction, and not its size. The other quantities are unchecked. Measured with Sr alone, in other stacks: the most negative of five caps of unknown dose (Kirsch et al., Applied Physics Letters, 2008), whose shifts were 0.25 to 0.6 V in size (Sivasubramani et al., VLSI Symposium 2007).", "limits": "There is no silicon channel, gate metal or fixed charge, and the layer was put at the interface by hand. The potentials have no explicit long-range electrostatics. PET-MAD's energies favour large dipoles more than r²SCAN's do, so it probably exaggerates differences between layers. The slab's free faces can set its gap. The melt's height is fixed by an assumed volume for each oxide, which the added thickness mostly repeats.", "note": "This is one small glass. Its step scatters from glass to glass by 0.6 to 1.2 V, depending on the layer, so only the mean of many is a prediction. A state's shares are as the DFT code divides it among the atoms, and another division would give other shares.", "zero_of_the_shifts": "The blank only adds HfO₂ to HfO₂, which should shift nothing, yet its vacuum step lies 0.26 ± 0.05 V from that of the stack with no layer, for an unknown cause. So the zero of these shifts is unsure by about that much, and those from the blank were mostly more negative than the measured ones.", "threshold_shift_of_all_cells_V": {"mean": -0.627, "standard_error": 0.074, "cells": 128, "mean_from_the_stack_with_no_layer": -0.362}, "r2SCAN": {"vacuum_step_hafnia_less_silica_eV": -0.355, "slab_gap_eV": 4.06, "highest_filled_state_shares": {"Si": 0.0, "O": 0.95, "Hf": 0.05, "Sr": 0.0, "Ta": 0.0}, "lowest_empty_state_shares": {"Si": 0.01, "O": 0.36, "Hf": 0.1, "Sr": 0.01, "Ta": 0.51}, "threshold_shift_V": -1.666, "largest_force_left_eV_per_angstrom": 1.564, "dopants": {"Sr": {"effective_coordination_number": 5.57, "oxygen_bond_angstrom": 2.527, "share_of_its_oxygens_on_Si": 0.41, "share_of_its_oxygens_on_Hf": 0.59}, "Ta": {"effective_coordination_number": 5.2, "oxygen_bond_angstrom": 1.946, "share_of_its_oxygens_on_Si": 0.44, "share_of_its_oxygens_on_Hf": 0.39}}, "Si_O_Si_bridges": 41, "oxygens_on_one_Si": 14, "O_O_bonds": 0}, "structure_from_the_learned_potentials": {"cell_angstrom": [10.5, 10.5, 29.0], "elements": "Si O O Si O O Si O O O O O O O O O O O Si Si O Si O O O O Si Si O O Si O O Si Si O Si O Si Si O O O O Si Si O O O O O O O Si Si O O O Si Si Si O O Si O O O Si O O O Si O Hf Hf O Hf O O O Hf O O Hf O O O O O O Hf Hf Hf O O O O Hf O Hf Hf O O Hf Hf O O Hf O Hf Hf O Hf O Hf O Hf O O O O O Hf O O Hf O O O Hf O O O O O O O O O O O Hf O Hf O Sr Sr O O O O Ta O O O O Ta O Sr O Ta O Ta O O Sr", "tags": "1101100101110010011011110110010001000101000001111001001000110110100010101112221221122122211212112222111212211222211211112211221211212112212211121111111111111111111111", "positions_angstrom": [[3.76, 9.814, 11.417], [3.595, 6.6, 9.678], [6.627, 9.704, 5.26], [6.666, 1.717, 16.444], [8.826, 8.53, 16.557], [6.718, 4.893, 7.453], [4.509, 2.993, 8.167], [5.882, 2.911, 9.087], [7.6, 8.615, 7.551], [2.625, 2.508, 13.062], [6.646, 8.364, 15.164], [7.911, 10.007, 9.741], [5.556, 5.339, 5.116], [1.045, 4.351, 5.777], [4.11, 9.923, 9.797], [8.348, 3.036, 8.117], [1.243, 9.675, 5.39], [8.989, 7.307, 14.219], [0.174, 5.412, 11.477], [0.204, 8.68, 6.167], [3.413, 8.214, 11.712], [9.097, 0.401, 10.516], [2.423, 0.093, 11.882], [9.375, 7.805, 9.338], [4.457, 6.346, 7.236], [8.369, 0.768, 11.92], [2.559, 7.284, 10.7], [7.862, 9.688, 6.336], [9.864, 2.401, 6.08], [0.116, 4.182, 10.441], [4.021, 10.445, 8.276], [7.293, 3.114, 5.668], [2.915, 6.08, 5.143], [0.457, 2.775, 9.689], [3.371, 5.82, 8.298], [4.822, 3.277, 6.587], [7.117, 3.914, 8.697], [0.222, 1.355, 12.688], [1.555, 5.878, 6.032], [8.285, 8.546, 15.029], [3.652, 4.265, 8.716], [3.831, 10.454, 5.156], [1.917, 5.953, 7.614], [3.85, 1.557, 8.366], [6.113, 4.17, 6.115], [1.751, 1.578, 12.118], [7.114, 7.345, 10.177], [9.319, 6.24, 11.227], [4.979, 10.338, 12.302], [1.891, 1.73, 6.009], [5.171, 9.845, 7.294], [9.652, 1.776, 9.819], [8.015, 0.734, 6.825], [0.844, 2.901, 6.513], [7.731, 6.019, 11.007], [9.223, 9.119, 5.658], [2.683, 10.059, 7.441], [0.941, 3.118, 8.127], [0.186, 8.731, 9.345], [7.9, 8.444, 9.182], [2.395, 0.167, 5.954], [1.621, 6.169, 11.384], [7.85, 1.092, 15.518], [8.362, 2.306, 6.646], [1.592, 8.173, 9.803], [4.749, 7.971, 5.237], [0.517, 7.113, 5.775], [4.431, 6.442, 5.622], [10.399, 9.94, 10.379], [0.293, 8.938, 7.774], [5.266, 0.898, 16.319], [5.069, 9.499, 5.695], [6.776, 3.365, 16.15], [8.245, 4.444, 17.41], [1.31, 9.267, 19.807], [3.771, 9.082, 22.064], [4.888, 7.334, 22.353], [6.253, 0.331, 23.826], [5.14, 7.329, 20.278], [3.769, 5.587, 22.065], [4.886, 0.333, 22.35], [2.262, 3.815, 19.685], [10.481, 0.375, 20.182], [7.552, 9.076, 23.454], [3.771, 2.085, 22.063], [8.856, 9.817, 14.152], [9.021, 5.58, 22.065], [6.297, 2.077, 21.867], [8.696, 0.327, 23.876], [0.072, 7.351, 20.184], [2.222, 7.823, 17.106], [2.303, 9.081, 23.458], [0.775, 5.418, 19.638], [3.447, 3.835, 23.877], [2.906, 9.801, 16.63], [5.022, 3.989, 20.21], [8.696, 3.825, 23.875], [4.886, 3.836, 22.351], [8.7, 7.329, 23.882], [7.548, 2.076, 23.452], [4.01, 10.463, 18.122], [7.69, 7.157, 19.972], [5.564, 3.404, 13.507], [2.3, 2.083, 23.453], [5.706, 7.061, 16.522], [1.004, 3.833, 23.827], [9.022, 9.076, 22.064], [3.602, 4.15, 18.276], [5.854, 5.62, 15.075], [10.14, 7.328, 22.356], [10.136, 3.828, 22.352], [1.051, 9.072, 21.874], [7.551, 5.577, 23.454], [7.334, 3.972, 19.158], [6.427, 8.91, 19.757], [3.452, 7.335, 23.884], [1.229, 2.027, 19.817], [8.197, 9.409, 19.05], [3.83, 7.358, 15.974], [4.427, 2.195, 18.483], [6.299, 9.075, 21.87], [6.259, 7.329, 23.827], [6.066, 2.259, 19.617], [2.76, 3.389, 16.609], [6.254, 3.831, 23.825], [2.3, 5.584, 23.457], [5.433, 0.27, 20.067], [1.047, 2.077, 21.869], [9.784, 5.663, 18.248], [9.053, 7.65, 18.452], [6.298, 5.578, 21.869], [2.946, 8.604, 18.895], [1.048, 5.577, 21.871], [9.72, 3.144, 17.207], [2.577, 0.461, 19.685], [3.446, 0.334, 23.876], [9.02, 2.076, 22.061], [2.167, 5.937, 18.214], [1.009, 7.328, 23.832], [1.005, 0.333, 23.826], [5.464, 8.908, 17.934], [6.266, 5.722, 19.685], [10.343, 3.696, 20.234], [10.136, 0.327, 22.352], [0.782, 4.403, 15.389], [9.346, 0.361, 17.518], [6.155, 1.843, 11.755], [0.427, 8.734, 18.073], [7.162, 5.523, 12.467], [1.654, 2.131, 10.551], [7.375, 6.37, 17.629], [6.964, 4.414, 14.118], [0.064, 1.47, 15.216], [8.632, 5.034, 15.4], [1.097, 1.642, 17.859], [7.151, 1.58, 18.025], [9.15, 1.19, 13.829], [7.476, 4.714, 10.031], [3.399, 4.281, 14.364], [8.22, 2.869, 13.599], [10.223, 5.94, 14.752], [4.998, 5.589, 17.999], [0.843, 2.765, 16.331], [0.904, 7.074, 15.649], [0.161, 5.167, 13.077], [4.54, 9.762, 14.717]]}, "structure_after_r2SCAN": {"cell_angstrom": [10.5, 10.5, 29.0], "elements": "Si O O Si O O Si O O O O O O O O O O O Si Si O Si O O O O Si Si O O Si O O Si Si O Si O Si Si O O O O Si Si O O O O O O O Si Si O O O Si Si Si O O Si O O O Si O O O Si O Hf Hf O Hf O O O Hf O O Hf O O O O O O Hf Hf Hf O O O O Hf O Hf Hf O O Hf Hf O O Hf O Hf Hf O Hf O Hf O Hf O O O O O Hf O O Hf O O O Hf O O O O O O O O O O O Hf O Hf O Sr Sr O O O O Ta O O O O Ta O Sr O Ta O Ta O O Sr", "tags": "1101100101110010011011110110010001000101000001111001001000110110100010101112221221122122211212112222111212211222211211112211221211212112212211121111111111111111111111", "positions_angstrom": [[3.783, 9.836, 11.382], [3.625, 6.582, 9.688], [6.627, 9.704, 5.26], [6.751, 1.529, 16.132], [9.019, 8.22, 16.126], [6.718, 4.893, 7.453], [4.509, 2.993, 8.167], [5.881, 2.915, 9.082], [7.6, 8.615, 7.551], [2.132, 2.459, 13.511], [6.795, 8.116, 14.793], [8.036, 9.991, 9.6], [5.556, 5.339, 5.116], [1.045, 4.351, 5.777], [4.099, 9.893, 9.766], [8.348, 3.036, 8.117], [1.243, 9.675, 5.39], [9.112, 7.114, 13.765], [0.182, 5.369, 11.38], [0.204, 8.68, 6.167], [3.346, 8.26, 11.694], [9.198, 0.35, 10.44], [2.547, 0.236, 11.882], [9.389, 7.709, 9.247], [4.457, 6.346, 7.236], [8.259, 0.689, 11.721], [2.563, 7.271, 10.682], [7.862, 9.688, 6.336], [9.864, 2.401, 6.08], [0.057, 4.214, 10.275], [4.021, 10.445, 8.276], [7.293, 3.114, 5.668], [2.915, 6.08, 5.143], [0.539, 2.775, 9.69], [3.371, 5.82, 8.298], [4.822, 3.277, 6.587], [7.117, 3.914, 8.697], [0.077, 1.164, 12.251], [1.555, 5.878, 6.032], [8.412, 8.308, 14.63], [3.652, 4.265, 8.716], [3.831, 10.454, 5.156], [1.917, 5.953, 7.614], [3.85, 1.557, 8.366], [6.113, 4.17, 6.115], [1.681, 1.602, 12.165], [7.142, 7.366, 10.171], [9.361, 6.254, 11.182], [5.072, 10.288, 12.18], [1.891, 1.73, 6.009], [5.171, 9.845, 7.294], [9.824, 1.679, 9.721], [8.015, 0.734, 6.825], [0.844, 2.901, 6.513], [7.771, 6.032, 10.976], [9.223, 9.119, 5.658], [2.683, 10.059, 7.441], [0.941, 3.118, 8.127], [0.189, 8.643, 9.323], [7.938, 8.414, 9.148], [2.395, 0.167, 5.954], [1.636, 6.139, 11.359], [7.894, 0.861, 15.192], [8.362, 2.306, 6.646], [1.609, 8.078, 9.71], [4.749, 7.971, 5.237], [0.517, 7.113, 5.775], [4.431, 6.442, 5.622], [10.445, 9.814, 10.4], [0.293, 8.938, 7.774], [5.373, 0.694, 16.013], [5.069, 9.499, 5.695], [6.853, 3.159, 15.813], [8.522, 4.191, 17.076], [1.476, 9.133, 19.36], [3.963, 8.927, 21.6], [5.08, 7.178, 21.888], [6.446, 0.175, 23.361], [5.333, 7.165, 19.813], [3.962, 5.432, 21.6], [5.078, 0.177, 21.886], [2.423, 3.654, 19.235], [10.628, 0.239, 19.697], [7.744, 8.921, 22.989], [3.963, 1.929, 21.598], [8.914, 9.619, 13.79], [9.214, 5.424, 21.6], [6.49, 1.921, 21.402], [8.888, 0.171, 23.411], [0.253, 7.192, 19.72], [2.367, 7.694, 16.698], [2.495, 8.925, 22.993], [0.983, 5.268, 19.188], [3.639, 3.679, 23.412], [3.04, 9.651, 16.237], [5.196, 3.843, 19.764], [8.888, 3.67, 23.41], [5.078, 3.68, 21.886], [8.893, 7.173, 23.417], [7.74, 1.92, 22.987], [4.154, 10.335, 17.725], [7.894, 7.025, 19.612], [5.482, 3.372, 13.184], [2.493, 1.928, 22.988], [5.841, 6.915, 16.256], [1.197, 3.678, 23.362], [9.215, 8.921, 21.6], [3.793, 3.972, 17.865], [5.843, 5.427, 14.858], [10.332, 7.173, 21.892], [10.328, 3.672, 21.887], [1.244, 8.916, 21.409], [7.743, 5.422, 22.989], [7.532, 3.776, 18.789], [6.598, 8.754, 19.313], [3.644, 7.18, 23.419], [1.341, 1.894, 19.321], [8.35, 9.242, 18.561], [3.976, 7.197, 15.566], [4.607, 2.046, 18.071], [6.491, 8.919, 21.405], [6.451, 7.173, 23.362], [6.239, 2.114, 19.223], [2.975, 3.291, 16.162], [6.447, 3.676, 23.36], [2.492, 5.428, 22.992], [5.579, 0.097, 19.618], [1.24, 1.921, 21.404], [9.982, 5.482, 17.785], [9.213, 7.468, 18.069], [6.491, 5.423, 21.404], [3.119, 8.465, 18.494], [1.241, 5.422, 21.406], [9.895, 2.85, 16.724], [2.712, 0.346, 19.227], [3.639, 0.179, 23.411], [9.212, 1.92, 21.596], [2.335, 5.819, 17.787], [1.201, 7.172, 23.367], [1.197, 0.177, 23.362], [5.622, 8.721, 17.487], [6.481, 5.563, 19.249], [10.502, 3.54, 19.747], [10.329, 0.172, 21.887], [0.837, 4.353, 15.292], [9.558, 0.179, 17.072], [6.162, 1.813, 11.536], [0.592, 8.594, 17.638], [7.177, 5.494, 12.382], [1.789, 2.36, 10.659], [7.507, 6.17, 17.333], [6.942, 4.233, 13.912], [0.122, 1.254, 14.781], [8.666, 4.924, 15.12], [1.354, 1.519, 17.333], [7.326, 1.393, 17.663], [9.106, 1.014, 13.572], [7.518, 4.743, 9.984], [3.459, 4.54, 14.157], [8.157, 2.716, 13.352], [10.298, 5.818, 14.52], [5.133, 5.447, 17.622], [1.109, 2.558, 15.761], [1.087, 6.988, 15.198], [0.2, 4.892, 12.916], [4.719, 9.493, 14.458]]}, "run_times": ["melt and quench of 2 cells with the learned potential PET-MAD, 64 runs (166 atoms): 3,141 to 6,192 s each on 4 vCPUs (AMD EPYC).", "r²SCAN relaxation, 128 runs (166 atoms): 117 to 1,399 s each on 16 vCPUs (AMD EPYC, Intel Xeon).", "HSE06 single point, 4 runs (166 atoms): 472 to 750 s each on 16 vCPUs (AMD EPYC, Intel Xeon)."]}